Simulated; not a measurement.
{"material": "amorphous SiO₂/largely crystalline HfO₂ with an oxide layer of 75% Mo and 25% Ta", "family": "dipole layers between amorphous silica and largely crystalline hafnia", "design": {"dopant": "Ta", "codopant": "Mo", "share": 75}, "added_cations_1e14_per_cm2": {"Mo": 5.44, "Ta": 1.81}, "method": "Learned potentials made this structure. NEP89 quenched the two films, and PET-MAD relaxed them, and then, with every mass set to 25 u, melted the middle of the stack at 5000 K, held it at 3200 K for 4.5 ps, cooled it to 1400 K in 9 ps and then to 100 K, and relaxed it. r²SCAN at 500 eV (PAW, Γ point, dipole correction) then relaxed it for up to 12 steps, towards 0.12 eV/Å. Atoms tagged 0 stayed where the potentials put them, and those tagged 2 moved as one body. The undoped stacks' and crystalline oxides' values were calculated beforehand in the DFT code, with the same PAW files. A threshold shift is the vacuum step of a blank, which is the same stack with a layer of HfO₂, less this stack's.", "check_against_measurements": "This method missed its check: for six elements, differences between mean shifts were 0.32 V off, where 0.25 was allowed and predicting no change gives 0.44. That supports a large change's direction, and not its size. The other quantities are unchecked. No measured shift was compared for Mo.", "limits": "There is no silicon channel, gate metal or fixed charge, and the layer was put at the interface by hand. The potentials have no explicit long-range electrostatics. PET-MAD's energies favour large dipoles more than r²SCAN's do, so it probably exaggerates differences between layers. The slab's free faces can set its gap. The melt's height is fixed by an assumed volume for each oxide, which the added thickness mostly repeats.", "note": "This is one small glass. Its step scatters from glass to glass by 0.6 to 1.2 V, depending on the layer, so only the mean of many is a prediction. A state's shares are as the DFT code divides it among the atoms, and another division would give other shares.", "zero_of_the_shifts": "The blank only adds HfO₂ to HfO₂, which should shift nothing, yet its vacuum step lies 0.26 ± 0.05 V from that of the stack with no layer, for an unknown cause. So the zero of these shifts is unsure by about that much, and those from the blank were mostly more negative than the measured ones.", "threshold_shift_of_all_cells_V": {"mean": -0.42, "standard_error": 0.08, "cells": 127, "mean_from_the_stack_with_no_layer": -0.156}, "r2SCAN": {"vacuum_step_hafnia_less_silica_eV": -0.542, "slab_gap_eV": 1.912, "highest_filled_state_shares": {"O": 0.95, "Si": 0.0, "Hf": 0.05, "Ta": 0.0, "Mo": 0.0}, "lowest_empty_state_shares": {"O": 0.38, "Si": 0.01, "Hf": 0.02, "Ta": 0.02, "Mo": 0.57}, "threshold_shift_V": -0.847, "largest_force_left_eV_per_angstrom": 0.154, "dopants": {"Mo": {"effective_coordination_number": 4.19, "oxygen_bond_angstrom": 1.804, "share_of_its_oxygens_on_Si": 0.14, "share_of_its_oxygens_on_Hf": 0.57}, "Ta": {"effective_coordination_number": 5.2, "oxygen_bond_angstrom": 1.941, "share_of_its_oxygens_on_Si": 0.18, "share_of_its_oxygens_on_Hf": 0.55}}, "Si_O_Si_bridges": 44, "oxygens_on_one_Si": 8, "O_O_bonds": 0}, "structure_from_the_learned_potentials": {"cell_angstrom": [10.5, 10.5, 31.0], "elements": "O O O Si O O Si Si O O O O O O Si O O Si Si O O O Si O O Si Si Si Si O O O Si Si O O O O O O O O O Si O Si O O O O O O Si Si Si O Si O Si O Si O O Si O Si Si O O O O O O O Hf O O O Hf O O O Hf O O O O Hf Hf Hf O Hf Hf Hf O Hf Hf O Hf O Hf Hf O O O Hf Hf O O O O O Hf O O O Hf O O O Hf Hf O Hf O Hf Hf O O O O O O O O O Hf O O O O O O O O O Ta O O Mo O O O O Mo O O O O O O Mo Mo O Mo Mo O O O Ta O O O O O", "tags": "0010101110110011100001100000111101010111100011001100110001111111000011002121222112111212221121211121112122122111121222122221211111122211222212121111111111111111111111111111111", "positions_angstrom": [[1.993, 1.491, 9.058], [4.124, 2.274, 7.661], [2.181, 9.269, 12.702], [9.264, 4.665, 6.136], [8.958, 8.923, 10.347], [5.684, 2.677, 5.629], [4.73, 10.173, 9.684], [3.53, 4.266, 11.33], [8.047, 0.848, 10.448], [8.797, 4.752, 7.691], [6.024, 9.502, 10.467], [0.799, 5.739, 9.832], [2.145, 7.383, 8.121], [10.11, 0.345, 8.813], [8.892, 3.885, 11.462], [10.075, 9.409, 12.604], [3.348, 3.756, 9.816], [0.971, 0.713, 8.05], [4.201, 2.12, 6.055], [4.209, 0.537, 5.693], [8.827, 8.846, 6.146], [6.165, 2.183, 11.888], [8.704, 10.275, 9.426], [0.707, 1.694, 6.768], [6.186, 9.282, 6.126], [2.077, 8.446, 6.888], [9.853, 7.606, 6.456], [4.667, 9.713, 6.514], [4.642, 1.676, 11.717], [4.724, 8.258, 12.363], [7.638, 4.745, 14.915], [7.681, 4.942, 11.69], [0.854, 7.152, 9.086], [9.147, 4.438, 15.428], [7.365, 2.613, 7.76], [3.645, 2.868, 12.166], [4.688, 10.034, 8.102], [3.463, 9.455, 10.416], [10.459, 6.938, 11.995], [0.899, 8.363, 10.186], [4.085, 2.627, 16.867], [10.065, 7.369, 8.082], [2.804, 2.816, 5.482], [7.881, 3.848, 8.678], [4.615, 1.24, 10.133], [7.612, 1.465, 11.874], [1.689, 9.894, 7.493], [1.978, 3.761, 7.759], [10.346, 4.389, 11.914], [4.961, 5.01, 11.433], [3.549, 8.567, 6.213], [7.71, 10.076, 8.149], [3.638, 9.422, 12.032], [0.779, 5.607, 11.457], [2.926, 2.761, 8.628], [8.186, 3.61, 5.463], [1.425, 3.113, 6.374], [6.62, 4.661, 9.318], [6.153, 8.26, 11.544], [7.329, 8.326, 12.678], [6.396, 5.358, 10.777], [8.693, 2.556, 12.339], [0.424, 10.177, 17.176], [10.208, 8.414, 11.294], [9.304, 6.249, 5.72], [7.235, 2.443, 6.138], [7.643, 9.903, 6.539], [7.726, 0.898, 5.847], [8.863, 3.447, 9.897], [2.321, 5.237, 11.867], [0.268, 4.088, 5.803], [0.856, 7.983, 5.905], [8.242, 4.737, 25.484], [1.422, 8.89, 15.252], [1.698, 2.984, 25.108], [6.768, 4.676, 21.717], [8.24, 1.238, 25.48], [0.226, 9.986, 23.723], [9.613, 8.235, 24.009], [4.136, 1.278, 21.939], [6.556, 6.429, 19.975], [0.224, 2.987, 23.721], [6.784, 5.247, 16.696], [3.992, 6.598, 19.676], [6.39, 3.12, 19.76], [2.949, 9.992, 23.525], [4.248, 8.119, 21.872], [1.698, 9.985, 25.11], [1.699, 6.484, 25.104], [6.949, 6.485, 25.112], [1.054, 3.776, 21.12], [2.781, 2.684, 21.394], [4.365, 8.237, 24.006], [2.985, 10.058, 21.303], [2.993, 8.237, 25.476], [0.215, 8.038, 20.28], [5.527, 8.282, 20.193], [1.408, 2.296, 17.156], [6.945, 2.984, 25.109], [9.454, 8.102, 21.88], [8.007, 2.987, 21.38], [6.724, 9.142, 17.427], [0.55, 1.236, 25.536], [6.966, 3.276, 17.254], [2.993, 4.734, 25.475], [9.612, 1.235, 24.009], [8.338, 9.986, 21.156], [5.801, 8.239, 25.537], [5.474, 2.984, 23.718], [1.807, 1.086, 20.893], [9.294, 8.042, 15.013], [5.186, 8.117, 17.966], [5.381, 4.804, 20.209], [2.951, 6.487, 23.52], [9.384, 6.362, 19.89], [5.477, 6.487, 23.722], [4.36, 1.234, 24.009], [0.552, 4.738, 25.534], [6.193, 0.679, 17.712], [8.2, 9.986, 23.525], [6.948, 9.985, 25.109], [9.61, 4.736, 24.009], [8.243, 8.235, 25.482], [10.306, 1.396, 16.308], [0.552, 8.233, 25.535], [2.868, 6.635, 21.436], [7.972, 6.46, 21.446], [8.907, 5.08, 17.006], [10.239, 5.651, 15.127], [9.039, 3.491, 19.698], [3.921, 4.75, 21.731], [8.199, 6.485, 23.526], [0.227, 6.485, 23.715], [5.8, 4.735, 25.533], [9.112, 1.285, 21.959], [9.284, 4.732, 21.895], [4.364, 4.735, 24.004], [5.799, 1.235, 25.535], [2.946, 2.981, 23.522], [2.991, 1.237, 25.484], [1.281, 6.191, 20.356], [8.196, 2.989, 23.525], [1.712, 8.372, 21.617], [5.479, 9.986, 23.716], [6.98, 8.373, 21.609], [7.721, 7.24, 16.984], [8.206, 9.435, 13.98], [4.249, 0.347, 12.562], [8.832, 1.419, 17.65], [0.991, 9.956, 13.991], [5.325, 5.038, 18.136], [9.732, 0.084, 14.737], [5.185, 6.314, 15.997], [7.544, 0.412, 13.073], [9.499, 6.908, 16.37], [2.675, 7.624, 16.99], [9.71, 2.983, 15.277], [9.784, 9.711, 19.906], [0.076, 7.527, 17.546], [6.394, 6.962, 10.63], [7.244, 9.199, 19.277], [2.807, 3.295, 17.708], [1.967, 9.291, 17.469], [3.384, 3.307, 19.472], [10.46, 4.665, 20.014], [7.232, 1.916, 18.409], [2.823, 5.004, 17.122], [4.41, 9.892, 19.991], [0.736, 4.381, 18.517], [4.102, 6.49, 17.502], [1.886, 9.064, 19.235], [1.566, 0.988, 14.487], [7.554, 1.161, 20.117], [7.129, 9.54, 15.446], [3.2, 10.386, 17.169]]}, "structure_after_r2SCAN": {"cell_angstrom": [10.5, 10.5, 31.0], "elements": "O O O Si O O Si Si O O O O O O Si O O Si Si O O O Si O O Si Si Si Si O O O Si Si O O O O O O O O O Si O Si O O O O O O Si Si Si O Si O Si O Si O O Si O Si Si O O O O O O O Hf O O O Hf O O O Hf O O O O Hf Hf Hf O Hf Hf Hf O Hf Hf O Hf O Hf Hf O O O Hf Hf O O O O O Hf O O O Hf O O O Hf Hf O Hf O Hf Hf O O O O O O O O O Hf O O O O O O O O O Ta O O Mo O O O O Mo O O O O O O Mo Mo O Mo Mo O O O Ta O O O O O", "tags": "0010101110110011100001100000111101010111100011001100110001111111000011002121222112111212221121211121112122122111121222122221211111122211222212121111111111111111111111111111111", "positions_angstrom": [[1.993, 1.491, 9.058], [4.124, 2.274, 7.661], [2.182, 8.952, 12.698], [9.264, 4.665, 6.136], [8.958, 8.838, 10.298], [5.684, 2.677, 5.629], [4.715, 10.122, 9.688], [3.545, 4.176, 11.359], [8.078, 0.716, 10.573], [8.797, 4.752, 7.691], [6.006, 9.415, 10.435], [0.836, 5.704, 9.775], [2.145, 7.383, 8.121], [10.11, 0.345, 8.813], [8.877, 3.764, 11.458], [10.067, 9.202, 12.631], [3.376, 3.713, 9.83], [0.971, 0.713, 8.05], [4.201, 2.12, 6.055], [4.209, 0.537, 5.693], [8.827, 8.846, 6.146], [6.168, 1.915, 12.068], [8.713, 10.236, 9.44], [0.707, 1.694, 6.768], [6.186, 9.282, 6.126], [2.077, 8.446, 6.888], [9.853, 7.606, 6.456], [4.667, 9.713, 6.514], [4.63, 1.539, 11.786], [4.706, 8.137, 12.308], [7.309, 3.47, 14.951], [7.683, 4.847, 11.697], [0.854, 7.152, 9.086], [8.86, 3.472, 15.428], [7.365, 2.613, 7.76], [3.661, 2.774, 12.183], [4.688, 10.034, 8.102], [3.44, 9.385, 10.389], [10.404, 6.786, 11.917], [0.895, 8.319, 10.217], [4.121, 1.622, 16.709], [10.065, 7.369, 8.082], [2.804, 2.816, 5.482], [7.881, 3.848, 8.678], [4.626, 1.172, 10.184], [7.653, 1.276, 12.04], [1.689, 9.894, 7.493], [1.978, 3.761, 7.759], [10.369, 4.24, 11.8], [4.982, 4.904, 11.478], [3.549, 8.567, 6.213], [7.71, 10.076, 8.149], [3.594, 9.279, 12.006], [0.776, 5.488, 11.387], [2.926, 2.761, 8.628], [8.186, 3.61, 5.463], [1.425, 3.113, 6.374], [6.606, 4.612, 9.321], [6.126, 8.159, 11.486], [7.302, 8.197, 12.595], [6.394, 5.275, 10.791], [8.679, 2.471, 12.389], [0.331, 9.238, 17.223], [10.163, 8.292, 11.278], [9.304, 6.249, 5.72], [7.235, 2.443, 6.138], [7.643, 9.903, 6.539], [7.726, 0.898, 5.847], [8.822, 3.353, 9.889], [2.312, 5.139, 11.85], [0.268, 4.088, 5.803], [0.856, 7.983, 5.905], [7.989, 3.58, 25.502], [1.361, 8.115, 15.166], [1.445, 1.827, 25.126], [6.521, 3.576, 21.762], [7.987, 0.08, 25.498], [-0.026, 8.828, 23.741], [9.36, 7.077, 24.028], [3.906, 0.117, 21.957], [6.315, 5.285, 19.957], [-0.028, 1.829, 23.739], [6.491, 4.153, 16.67], [3.733, 5.47, 19.664], [6.192, 2.014, 19.844], [2.696, 8.835, 23.543], [4.023, 6.95, 21.867], [1.446, 8.828, 25.128], [1.446, 5.326, 25.122], [6.696, 5.327, 25.13], [0.87, 2.577, 20.874], [2.56, 1.531, 21.408], [4.112, 7.08, 24.025], [2.777, 8.918, 21.338], [2.74, 7.08, 25.494], [-0.035, 6.896, 20.306], [5.283, 7.14, 20.15], [1.483, 1.218, 17.516], [6.692, 1.827, 25.127], [9.214, 6.965, 21.904], [7.767, 1.854, 21.433], [6.35, 8.197, 17.371], [0.297, 0.079, 25.554], [6.868, 2.281, 17.391], [2.74, 3.577, 25.493], [9.36, 0.078, 24.027], [8.116, 8.867, 21.172], [5.549, 7.082, 25.555], [5.222, 1.827, 23.737], [1.601, -0.075, 20.888], [9.018, 7.355, 14.74], [4.901, 7.0, 17.926], [5.143, 3.665, 20.242], [2.698, 5.329, 23.539], [9.115, 5.264, 19.894], [5.224, 5.33, 23.74], [4.107, 0.077, 24.027], [0.299, 3.581, 25.552], [6.023, -0.28, 17.76], [7.948, 8.828, 23.544], [6.695, 8.828, 25.127], [9.358, 3.578, 24.027], [7.99, 7.078, 25.5], [10.27, 0.579, 16.622], [0.299, 7.075, 25.553], [2.612, 5.494, 21.448], [7.722, 5.332, 21.455], [8.58, 4.301, 16.883], [9.715, 4.773, 14.846], [8.746, 2.312, 19.719], [3.662, 3.617, 21.756], [7.946, 5.328, 23.544], [-0.026, 5.327, 23.733], [5.548, 3.578, 25.552], [8.905, 0.144, 21.97], [9.067, 3.576, 21.881], [4.111, 3.578, 24.023], [5.546, 0.077, 25.553], [2.693, 1.824, 23.54], [2.738, 0.08, 25.503], [1.03, 5.036, 20.34], [7.944, 1.832, 23.543], [1.479, 7.232, 21.615], [5.226, 8.829, 23.734], [6.75, 7.257, 21.548], [7.35, 6.402, 16.667], [8.14, 9.088, 14.078], [4.126, 0.213, 12.578], [8.722, 0.389, 17.796], [0.991, 9.392, 14.079], [5.024, 3.887, 18.131], [9.747, -0.59, 14.948], [4.848, 5.149, 15.998], [7.704, 0.233, 13.261], [9.095, 6.117, 16.032], [2.387, 6.476, 16.856], [9.679, 2.137, 15.53], [9.527, 8.556, 19.894], [-0.288, 6.63, 17.213], [6.369, 6.865, 10.577], [6.959, 8.095, 19.156], [2.952, 2.194, 17.769], [1.761, 8.168, 17.42], [3.436, 2.115, 19.559], [10.172, 3.548, 19.943], [7.1, 0.895, 18.513], [2.528, 3.866, 17.281], [4.15, 8.735, 19.968], [0.129, 3.377, 18.328], [3.807, 5.411, 17.524], [1.605, 7.794, 19.151], [1.621, 0.323, 14.758], [7.277, 0.016, 20.192], [7.016, 8.962, 15.498], [3.104, 9.174, 17.253]]}, "run_times": ["melt and quench of 2 cells with the learned potential PET-MAD, 64 runs (175 atoms): 2,414 to 6,155 s each on 4 vCPUs (AMD EPYC, Intel Xeon).", "r²SCAN relaxation, 128 runs (175 atoms): 132 to 1,248 s each on 16 vCPUs (AMD EPYC, Intel Xeon).", "HSE06 single point, 4 runs (175 atoms): 655 to 1,782 s each on 16 vCPUs (AMD EPYC, Intel Xeon)."]}